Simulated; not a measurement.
{"formula": "La2Ir", "space_group": "Pnma", "property": "electric field gradients and quadrupole couplings", "method": {"name": "r²SCAN", "program": "dft", "known_error": "These runs use's own PAW data, which differ from the ground state's."}, "notes": ["The gradients are for atoms at rest. Vzz is the tensor's principal value of largest size. A coupling is the size of eQVzz/h, for the isotope's tabulated quadrupole moment Q (Stone, IAEA, INDC(NDS)-0833, 2021). A site's number counts its element's sites in the structure's order.", "Spin–orbit coupling is left out, which can move the gradients at and beside Ir. In our tests it moved some heavy elements' by next to nothing, and Bi's in Bi₂Se₃ by over half."], "caution": "Some of these results are doubtful; see the notes after them.", "structure": {"cell": {"a": 13.671, "b": 4.297, "c": 6.9}, "sites": [["La", "4c", 0.0106, 0.25, 0.2321], ["La", "4c", 0.2418, 0.25, 0.9211], ["Ir", "4c", 0.3704, 0.25, 0.587]], "relaxed_in": "r²SCAN", "starting_structure": "a calculated one from the Alexandria database"}, "values": {"sites": {"La1": {"Vzz_1e21_V_per_m2": 4.95, "asymmetry": 0.1, "isotope": "139La", "quadrupole_coupling_size_MHz": 24.6, "highest_NQR_line_MHz": 5.27}, "La2": {"Vzz_1e21_V_per_m2": 6.98, "asymmetry": 0.38, "isotope": "139La", "quadrupole_coupling_size_MHz": 34.8, "highest_NQR_line_MHz": 7.35}, "Ir": {"Vzz_1e21_V_per_m2": 7.68, "asymmetry": 0.58, "Vzz_axis": "along b", "isotope": "191Ir", "quadrupole_coupling_size_MHz": 151, "highest_NQR_line_MHz": 79.9}}}, "ground_state": {"method": "r²SCAN", "program": "dft", "energy_above_hull_meV_per_atom": 0, "magnetic_order": "none"}, "notes_on_the_results": {"notes": ["By Löwdin's projections in the DFT code, Ir's d orbitals hold 8.11 electrons, and dxy + dx²−y² − (dxz + dyz)/2 − dz² is 0.00, with z along the axis of Vzz. These counts move charge from anions to cations, so they compare only between sites with like neighbours, and to about 0.03 electron. A positive imbalance makes Vzz more positive, but uneven p orbitals, which aren't counted, often outweigh it.", "The gradient at Ir is less sure than the known error says.", "At La1 and La2, a coarser mesh of k-points may change the gradient by up to a quarter, or by 0.04 × 10²¹ V/m² where it is small."]}, "run_times": {"this_property": ["r²SCAN single point with electric field gradients (12 atoms, 462 k-points): 4.0 min on 4 vCPUs (Intel Xeon).", "r²SCAN single point with electric field gradients on a coarser k-mesh as a check (12 atoms, 216 k-points): 6.6 min on 4 vCPUs (Intel Xeon).", "r²SCAN single point (12 atoms, 216 k-points): 16 s on 16 vCPUs (AMD EPYC).", "Together these used 47 vCPU-minutes."]}}